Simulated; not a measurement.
{"formula": "In2O3", "space_group": "R-3c", "property": "Seebeck coefficient against doping and temperature", "of": {"carriers": "holes"}, "method": {"name": "Boltzmann equation at a constant relaxation time, on r²SCAN's bands with spin–orbit coupling", "program": "The DFT code and BoltzTraP2 26.3.1"}, "notes": ["BoltzTraP2 interpolated the bands from 196 k-points that symmetry leaves distinct, and misses further points near the edges by about 3 meV.", "Each mass is that of one parabolic band with as many holes and the same conductivity or Seebeck coefficient.", "The values without an axis are for grains of all orientations side by side.", "While one sign of carrier conducts, the coefficient depends on how the relaxation time changes with energy, and not on its length. The second set of values has scattering in proportion to the density of states, which in doped crystals missed measurements by more, nearly always falling short, and sometimes had the wrong sign.", "Doping only moves the Fermi level in the static crystal's bands, which is crude at 10²¹ per cm³. Phonon drag and polarons are left out, and whether the crystal can be so doped or so heated isn't calculated.", "The remaining notes are on the crystal's structure and ground state.", "The measured crystal that matches it was made under high pressure, and may be only metastable at normal pressure.", "A real form can lie above another if it is made at high pressure or temperature. DFT can also misrank two forms, as r²SCAN puts rutile above anatase, and hcp Co above bcc.", "The gap of an oxide of Zn, Cd, In or tetravalent Sn in r²SCAN is often half the real one."], "caution": "Some of these results are doubtful; see the notes after them.", "structure": {"cell": {"a": 5.508, "c": 14.561}, "sites": [["In", "12c", 0, 0, 0.143], ["O", "18e", 0.2966, 0, 0.25]], "relaxed_in": "r²SCAN", "starting_structure": "a measured one from the Crystallography Open Database"}, "values": {"net_doping_per_cm3": [1e+18, 1e+19, 1e+20, 1e+21], "seebeck_coefficient_microvolt_per_K": {"300 K": [805, 607, 409, 214], "600 K": [886, 688, 490, 294], "900 K": [932, 734, 536, 339]}, "seebeck_coefficient_with_scattering_by_density_of_states_microvolt_per_K": {"300 K": [759, 561, 363, 169], "600 K": [853, 655, 457, 263], "900 K": [710, 721, 524, 329]}, "seebeck_coefficient_by_axis_microvolt_per_K": {"a": {"300 K": [803, 604, 406, 212], "600 K": [883, 684, 486, 290], "900 K": [932, 735, 537, 340]}, "c": {"300 K": [808, 610, 412, 218], "600 K": [891, 692, 494, 298], "900 K": [931, 733, 535, 337]}}, "conductivity_over_relaxation_time_1e18_per_ohm_m_s": {"300 K": [0.0082, 0.082, 0.82, 7.7], "600 K": [0.0055, 0.055, 0.55, 5.3], "900 K": [0.0045, 0.045, 0.45, 4.4]}, "conductivity_over_relaxation_time_by_axis_1e18_per_ohm_m_s": {"a": {"300 K": [0.0071, 0.071, 0.7, 6.6], "600 K": [0.0046, 0.046, 0.46, 4.4], "900 K": [0.0037, 0.037, 0.37, 3.6]}, "c": {"300 K": [0.011, 0.11, 1.0, 9.9], "600 K": [0.0074, 0.074, 0.73, 7.1], "900 K": [0.006, 0.06, 0.6, 5.9]}}, "fermi_level_below_the_valence_band_top_eV": {"300 K": [-0.19, -0.13, -0.07, 0.0], "600 K": [-0.43, -0.31, -0.19, -0.07], "900 K": [-0.69, -0.52, -0.34, -0.15]}, "conductivity_mass_in_electron_masses": {"300 K": [3.4, 3.4, 3.4, 3.7], "600 K": [5.1, 5.1, 5.1, 5.3], "900 K": [6.3, 6.3, 6.3, 6.4]}, "seebeck_mass_in_electron_masses": {"300 K": [11, 11, 11, 11], "600 K": [10, 10, 10, 10], "900 K": [10, 10, 10, 9.9]}, "highest_power_factor_over_relaxation_time_1e10_W_per_m_K2_s": {"300 K": 35, "600 K": 46, "900 K": 50}, "doping_at_that_power_factor_per_cm3": {"300 K": 1e+21, "600 K": 1e+21, "900 K": 1e+21}, "seebeck_coefficient_at_that_power_factor_microvolt_per_K": {"300 K": 214, "600 K": 294, "900 K": 339}, "gap_of_these_bands_eV": 1.8}, "ground_state": {"method": "r²SCAN", "program": "dft", "energy_above_hull_meV_per_atom": 21, "magnetic_order": "none"}, "notes_on_the_results": {"notes": ["The bands have a gap of 1.80 eV, against a gap of 1.80 eV without spin–orbit coupling.", "Within 0.3 eV of their top, the valence bands have maxima at a point near k = (0.2, 0.18, 0.06) (one valley), at the zone-boundary point k = (0, 0.5, 1) (3 valleys, 0.04 eV lower), at Γ (one valley, 0.04 eV lower), at the zone-boundary point k = (0, 0.5, 1) (3 valleys, 0.08 eV lower) and further off at other points. Here k is in the reciprocal axes of the conventional cell. Valleys with a barrier of under 15 meV between them count as one.", "At 900 K and light doping, the undoped crystal's own electrons and holes shrink the second set's values, which then hang on the gap.", "The highest power factor is sought among the dopings of 10¹⁷ to 10²¹ per cm³ that give the coefficient the carriers' own sign, and leave the Fermi level within 0.5 eV of the gap. At 300, 600 and 900 K it is still rising at one of those limits.", "The remaining notes are on the crystal's structure and ground state.", "The crystal lies 21 meV per atom above another structure of this formula, a measured one (COD 2310009) in space group Ia-3."], "on_the_method": {"known_error": "In our only tests with gaps over 1 eV in r²SCAN, on three oxides and TiCoSb, whose gaps reach 2.2 eV, it fell short of all 14 measured coefficients, typically by a third."}}, "run_times": {"this_property": ["r²SCAN+SOC single point with band energies, 2 runs (10 atoms, 4×4×4 k-mesh): 13 s (bands at 22 k-points) and 30 s (bands at 44 k-points) on 4 vCPUs (Intel Xeon).", "r²SCAN+SOC single point with band energies (10 atoms, 4×4×4 k-mesh, bands at 162 k-points): 12 s on 16 vCPUs (AMD EPYC).", "BoltzTraP2, band interpolation and Boltzmann transport (10 atoms, 10 bands, 196 irreducible k-points): 6 s on 4 vCPUs (AMD EPYC).", "BoltzTraP2, band interpolation and search for valleys (10 atoms, 10 bands, 196 irreducible k-points): 3 s on 4 vCPUs (Intel Xeon).", "Together these used 6.7 vCPU-minutes."]}}